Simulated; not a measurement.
{"formula": "GaAlTe3", "space_group": "Cc", "property": "point defect", "of": {"defect": "Ga on Al's site"}, "method": {"name": "HSE06 supercell at one k-point, with the atoms held where r²SCAN+rVV10 left them after a search in PBEsol, and corrected for its size", "program": "VASP 6.6.1, with our DFT code for the band gap and the permittivities, and pydefect 0.10.1 for the correction"}, "notes": ["Charges from +2 to −2 were calculated, in a supercell of 50 atoms whose images lie 11.7 Å apart. There, at one mean-value k-point, away from Γ, VASP relaxed 17 defect structures with PBEsol, and then, with r²SCAN+rVV10, the best at each charge that the defect held. A relaxation stops, often at its first step in the second functional, once it is predicted to gain under 4 meV more in the first or 8 meV in the second, and that gain is counted. One that runs out of steps may have up to 50 meV left. The size correction (after Kumagai and Oba) uses a static permittivity of 10.7 to 13.4 by axis.", "An electron that might trap itself beside it wasn't sought. Only the nearest neighbours are listed, so longer bonds may be left out.", "The remaining notes are on the crystal's structure and ground state.", "Without spin–orbit coupling, a narrow gap in r²SCAN+rVV10 of a compound of Sb, Te, Hg or Tl can be too wide as well as too narrow.", "With spin–orbit coupling a gap in r²SCAN+rVV10 is usually too narrow, so it needn't be nearer the real one than the gap without."], "structure": {"cell": {"a": 7.243, "b": 12.686, "c": 7.218, "beta": 108.55}, "sites": [["Ga", "4a", 0, 0.2505, 0], ["Al", "4a", 0.0284, 0.0866, 0.5042], ["Te", "4a", 0.3623, 0.4225, 0.6183], ["Te", "4a", 0.3894, 0.2375, 0.1119], ["Te", "4a", 0.3994, 0.083, 0.6456]], "relaxed_in": "r²SCAN+rVV10", "starting_structure": "a calculated one, made by putting other elements into a structure from the Materials Project or the Crystallography Open Database and relaxing it with the learned potential PET-OMat"}, "values": {"host_band_gap_eV": 1.4, "stable_charges": [0], "transition_levels": []}, "ground_state": {"method": "r²SCAN+rVV10", "program": "our DFT code", "energy_above_hull_meV_per_atom": 2, "magnetic_order": "none"}, "notes_on_the_results": {"notes": ["VASP then ran HSE06 on two of the defect's structures and on the perfect cell, with the atoms held. Those are the states that were stable in r²SCAN or might become so, and the hybrid hasn't tested any other charge. The valence-band top is the perfect cell's highest level, moved by r²SCAN's step from its k-point to the true top, and the gap of 1.4 eV is HSE06's by our DFT code. These values leave out spin–orbit coupling, which narrows the ground state's gap by 0.15 eV.", "The defect is neutral at every Fermi level, with no level found in the gap. No positive state was found to be stable in the gap. No negative state was found to be stable in the gap (though the crossing (0/−2) lies only 0.32 eV inside the conduction band).", "Counting from the valence-band top, the study from r²SCAN+rVV10's energies, in the same gap, has no level in the gap.", "At a charge of 0, it has 4 Te at 2.56 to 2.67 Å, where Al had 4 Te at 2.55 to 2.66 Å."], "on_the_method": {"known_error": "This sort of defect wasn't checked systematically, but donors' levels deeper than 0.1 eV were 0.3 eV from measured ones on average, and anion vacancies' 0.5 eV."}}, "run_times": {"this_property": ["Our DFT code, r²SCAN single point, 2 runs (10 atoms): 13 s (36 k-points) and 28 s (5×5×5 k-mesh) on 4 vCPUs.", "Our DFT code, r²SCAN single point with band energies (10 atoms, 36 k-points, bands at 79 k-points): 13 s on 16 vCPUs (AMD EPYC).", "Our DFT code, r²SCAN single point with band energies, 3 runs (10 atoms, 36 k-points): from 18 s (bands at 10 k-points) to 29 s (bands at 45 k-points) on 4 vCPUs (AMD EPYC), summing to 69 s.", "Our DFT code, HSE06 single point with band energies (10 atoms, 60 k-points, bands at 4 k-points): 3.8 min on 16 vCPUs (Intel Xeon).", "Our DFT code, r²SCAN single point with band energies (10 atoms, 4×4×4 k-mesh, bands at 4 k-points): 19 s on 4 vCPUs (Intel Xeon).", "Our DFT code, r²SCAN DFPT Γ-point phonons, permittivity and Born charges with their ground state (10 atoms, 80 k-points, 7×7×7 k-mesh for the density and further k-points of its own for the field's response): 6.0 min on 16 vCPUs (Intel Xeon).", "pydefect, finite-size charge corrections, 16 runs: 2 to 3 s each on 4 vCPUs, summing to 37 s.", "Its runs, timed or not, include those on the perfect crystal, and the semilocal search for the defect's structures."]}}